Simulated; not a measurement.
{"formula": "YCo3B2", "space_group": "P6/mmm", "property": "relaxed structure and ground state", "method": {"name": "LDA", "program": "dft", "in_general": "The crystal is relaxed with density functional theory in a plane-wave PAW code, using LDA, the local density approximation, with spin. DFT starts from a learned potential's guess (PET-MAD or PET-OMat) where that lies near the starting structure, and from the starting structure too where the guess goes far. A few collinear magnetic orders are tried wherever a moment survives, and the relaxation keeps the starting symmetry unless such an order lowers it. All this is at 0 K, for perfectly ordered crystals, without zero-point energy, spin–orbit coupling, a Hubbard U or long-range dispersion forces.", "caveats": ["Its PAW files were made for PBE, and in tests two programs' LDA formation energies typically differed by 0.01 eV per atom, and by 0.02 in oxides."]}, "structure": {"cell": {"a": 4.907, "c": 2.948}, "sites": [["Y", "1a", 0, 0, 0], ["Co", "3g", 0.5, 0, 0.5], ["B", "2c", "1/3", "2/3", 0]], "relaxed_in": "LDA", "starting_structure": "a measured one from the Crystallography Open Database", "before_relaxation": {"space_group": "P6/mmm", "cell": {"a": 5.051, "c": 3.035}, "sites": [["Y", "1a", 0, 0, 0], ["Co", "3g", 0.5, 0, 0.5], ["B", "2c", "1/3", "2/3", 0]]}}, "values": {"volume_Å3_per_atom": 10.24, "density_g_per_cm3": 7.76, "formation_energy_eV_per_atom": -0.603, "band_gap_eV": 0.0, "magnetic_order": "none"}, "measured": ["Measured at an unlisted temperature: a = 5.051 Å and c = 3.035 Å (Ido et al., Journal of Applied Physics, 1994; COD 1510628). The relaxed volume is 8.3% smaller."], "notes_on_the_results": {"notes": ["Relaxed YCo₃B₂: space group P6/mmm, 6 atoms in the primitive cell, 10.24 Å³ per atom, 7.76 g/cm³", "Neighbours: Y has 6 B at 2.83 Å, 12 Co at 2.86 Å and 2 Y at 2.95 Å. Co has 4 B at 2.04 Å, 4 Co at 2.45 Å and 4 Y at 2.86 Å. B has 6 Co at 2.04 Å and 3 Y at 2.83 Å [BCo₆Y₃ tricapped trigonal prism].", "Formation energy: −0.603 eV per atom, from hcp Y (space group P6_3/mmc), ferromagnetic hcp Co (space group P6_3/mmc) and α-rhombohedral B (space group R-3m).", "Magnetism: no moments. No lower state came from starting with parallel or opposed spins.", "Band gap (LDA): none, so it is a metal. The density of states at the Fermi level, averaged over about 0.1 eV, is 0.48 per eV per atom."]}, "run_times": {"this_calculation": ["LDA single point, 11 runs: from 4 s (6 atoms, 200 k-points, spin-polarised) to 61 s (12 atoms, 384 k-points, spin-polarised, light settings) on 4 vCPUs, summing to 2.3 min.", "LDA relaxation, 2 runs (6 atoms): 7 s (832 k-points, 6 steps) and 8 s (1,700 k-points, 5 steps) on 4 vCPUs (AMD EPYC).", "LDA single point with band energies (6 atoms, 832 k-points, bands at 296 k-points): 6 s on 4 vCPUs (AMD EPYC).", "Together these used 11 vCPU-minutes."]}}